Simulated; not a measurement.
{"formula": "NiCu3", "space_group": "I4/mmm", "property": "vacancy", "of": {"defect": "Ni vacancy", "charge": 0}, "method": {"name": "r²SCAN supercell, relaxed in a fixed cell", "program": "dft", "known_error": "In 25 pure metals the vacancy's energy was 0.3 eV from the measured one on average and up to 1.1 eV off; no alloy or metallic compound was checked, and of magnetic compounds only two oxides, whose O vacancies were 0.3 and 0.9 eV too high."}, "notes": ["It is in a supercell of 64 atoms that repeats every 10.0 Å."], "caution": "Some of these results are doubtful; see the notes after them.", "values": {"formation_energy_with_its_atom_put_in_its_element_eV": 0.91, "the_same_with_no_atom_moved_eV": 0.94, "element_as": "ferromagnetic fcc Ni (space group Fm-3m)", "change_of_net_moment_muB": 0.0}, "structure": {"cell": {"a": 3.573, "c": 6.974}, "sites": [["Ni", "2a", 0, 0, 0], ["Cu", "2b", 0, 0, 0.5], ["Cu", "4d", 0, 0.5, 0.25]], "relaxed_in": "r²SCAN", "starting_structure": "a calculated one from the Alexandria database"}, "ground_state": {"method": "r²SCAN", "program": "dft", "energy_above_hull_meV_per_atom": 30, "magnetic_order": "none"}, "notes_on_the_results": {"notes": ["Relaxing moves the nearest atoms: 12 Cu by 0.02 Å inwards.", "A learned potential (PET-OMat) gave DFT its first guess, and found no other low minimum by pushing the atoms around this vacancy.", "The crystal lies above a mixture that has elemental Ni, so Ni's chemical potential in it may be above the element's, which would raise the energy by as much."]}, "run_times": {"this_property": ["The learned potential PET-OMat, relaxations of a supercell with a vacancy (63 atoms, 1 defect position): 18 s on 16 vCPUs (AMD EPYC).", "r²SCAN relaxation in a fixed cell, 2 runs (3×3×3 k-mesh, 4 steps): 35 s (63 atoms) and 45 s (64 atoms) on 16 vCPUs (Intel Xeon).", "r²SCAN single point, 5 runs: from 27 s (4 atoms, 3,072 k-points) to 2.0 min (63 atoms, 192 k-points) on 16 vCPUs (Intel Xeon), summing to 5.3 min.", "r²SCAN single point (4 atoms, 432 k-points): 5 s on 4 vCPUs (Intel Xeon).", "Together these used 1.9 vCPU-hours.", "Its runs, timed or not, include those on the perfect crystal, but not any shared ones behind its element's energy."]}}